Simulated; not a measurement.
{"formula": "Mg2Ni3Ge", "space_group": "R-3m", "property": "optical response and colour of a metal", "method": {"name": "r²SCAN", "program": "dft", "known_error": "In our tests on 21 metals, its reflectance near 633 nm missed the measured one by 4 percentage points in the median, but by 19 to 28 in copper, TiN and AuAl₂, and in an earlier test by 38 in VN."}, "notes": ["The spectrum is that of independent particles, without local fields or spin–orbit coupling. The free electrons' damping isn't calculated, but taken as 0.1 eV. The transitions between bands are smeared by 0.1 eV, and their lifetimes, which would smooth peaks and dips, are left out.", "A reflectance is a flat surface's at normal incidence, and the colour is that of its mirror reflection in daylight. They and ε are means over polarisations. The film is free-standing and has that mean ε, and the sunlight is AM1.5G. The sphere is far smaller than the wavelength, and a value for a range is a mean over photon energy.", "The lowest plasmon is taken as the first energy at which ε₁ rises through zero with an ε₂ under 2, or under 5 if that zero is sharp. The strongest peak of energy loss can lie far higher. Over 8 eV ε₁ often grazes zero, so the plasmon can be many eV wide, and another zero could have counted. Its energy hasn't been tested against measurement."], "values": {"unscreened_plasma_energy_of_free_electrons_eV": 4.0, "least_unscreened_plasma_energy_over_polarisations_eV": 2.89, "polarisation_of_plasmon_and_onset": "along c", "lowest_plasmon_eV": 17.07, "interband_onset_eV": null, "reflectance_percent": {"450 nm": 49, "550 nm": 55, "633 nm": 62, "650 nm": 63}, "permittivity_at_633_nm": {"ε1": -8.2, "ε2": 14}, "interband_ε2": {"0.5 eV": 74, "0.75 eV": 58, "1 eV": 54, "1.25 eV": 36, "1.5 eV": 25, "2 eV": 14, "3 eV": 9.5, "5 eV": 7.6}, "plasmonic_quality_−ε1/ε2_at_633_nm": 0.57, "colour_CIELAB": {"L*": 79, "a*": 3, "b*": 7, "C*": 7}, "sunlight_absorbed_by_an_opaque_piece_percent": 37, "daylight_through_a_10_nm_film_percent": 32, "width_of_hyperbolic_range_eV": 0.0, "absorption_of_a_small_sphere_in_water_um2_per_um3": {"400 to 700 nm": 20, "700 to 1350 nm": 4.2}, "mean_interband_ε2_from_800_to_2500_nm": 48}, "structure": {"cell": {"a": 4.985, "c": 11.24}, "sites": [["Mg", "6c", 0, 0, 0.3754], ["Ni", "9d", 0.5, 0, 0.5], ["Ge", "3a", 0, 0, 0]], "relaxed_in": "r²SCAN", "starting_structure": "a calculated one, made by putting other elements into a structure from the Materials Project or the Crystallography Open Database and relaxing it with the learned potential PET-OMat"}, "ground_state": {"method": "r²SCAN", "program": "dft", "energy_above_hull_meV_per_atom": 0, "magnetic_order": "none"}, "notes_on_the_results": {"notes": ["The free electrons' plasma energy is 4.00 eV (2.9 across c and 5.6 along c). The plasmon is given for light polarised along c, where the crystal conducts best. That polarisation's ε₁ first rises through zero at 4.20 eV, but with an ε₂ of 6.8 that is too damped to count as a plasmon. The lowest zero that is sharp, or has little loss, is the plasmon at 17.07 eV.", "Up to 8 eV, the mean ε₂ of the transitions between bands has a local peak of 10 at 4.4 eV. For light polarised along c, the ε₂ of the transitions between bands is already over 1 at 0.3 eV, the lowest energy that is looked at, so no onset is given. A clear window, in which it stays under 1 just above the plasmon, is looked for only where the plasmon lies under 5 eV.", "At 633 nm, by axis, ε is −5.5 + 14i across c and −14 + 16i along c. Depending on the polarisation, it reflects 57% across c and 71% along c, a contrast of 14 points.", "The absorption of a small sphere of it in water has no strong, clear peak between 0.5 and 5 eV, but rises to 71 μm² per μm³ by 5 eV. The sphere's plasmon needs ε₁ near −3.5 and a small ε₂.", "From 2.75 eV to 4.19 eV, ε₁ is negative for one polarisation and positive for another, and that is the widest of several such stretches. But to count as hyperbolic it has to be larger in size than ε₂ in both, and no such range is 0.05 eV wide. Within that stretch it comes nearest at 3.72 eV, where ε is 2.8 + 8.9i across c and −4.1 + 7.1i along c."]}, "run_times": {"this_property": ["r²SCAN single point with independent-particle optics (6 atoms, 9×9×9 k-mesh, 41 empty bands): 3.7 min on 4 vCPUs (AMD EPYC)."]}}